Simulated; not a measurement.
{"formula": "CrHfNbO6", "space_group": "P4_2nm", "property": "dielectric response", "method": {"name": "r²SCAN+U (U = 1 eV on Cr) finite displacements for the vibrations and the Born charges, by forces and Berry phases, and HSE06 perturbation theory for the electronic permittivity, at 0 K, in its magnetic order and averaged over that order's domains", "program": "dft", "known_error": "In our tests of this method on magnetic insulators in which HSE06 gave a value, most of them with a U, the electronic permittivity was typically 5% from the measured one (12 crystals, whose mean errors reached 10%), and the static one typically 7% (15, many measured at room temperature, whose mean errors reached 21%)."}, "notes": ["Perturbation theory here doesn't take r²SCAN with spin, so the electronic permittivity is HSE06's, on the same structure.", "The indices and the reflectance, at normal incidence, hold well below the gap and above the vibrations, and the polarisability is by Clausius and Mossotti's relation. A single permittivity is a mean over directions, and the single index and the reflectance follow from the mean electronic permittivity. The principal indices are listed lowest first, and the birefringence is their spread.", "Tensors have x along a and y in the plane of a and b, and a Born tensor is that of the atom at its site's listed position, with a row for each direction of the field. An element's sites are numbered in the structure's order.", "The listed frequencies are harmonic, at Γ and transverse, with each degenerate set given once. Stability away from Γ wasn't calculated.", "The static permittivity is for a cell that keeps its shape, so it leaves out any part from a piezoelectric strain.", "The values leave out spin–orbit coupling.", "The remaining notes are on the crystal's structure and ground state.", "In our tests on oxides, the gap in r²SCAN with a U missed measured ones by 0.5 eV on average, and was about as often too wide as too narrow.", "r²SCAN+U can choose the wrong magnetic order, or give one to a crystal that really has none."], "values": {"static_permittivity": 27.9, "electronic_permittivity": 4.94, "ionic_permittivity": 22.9, "refractive_index": 2.22, "principal_refractive_indices": [2.177, 2.177, 2.313], "birefringence": 0.137, "reflectance_below_the_gap": 0.144, "electronic_polarisability_Å3_per_formula_unit": 14.0, "static_permittivity_tensor": [[25.3, 0, 0], [0, 25.3, 0], [0, 0, 33.0]], "electronic_permittivity_tensor": [[4.74, 0, 0], [0, 4.74, 0], [0, 0, 5.35]], "born_charges_e": [{"site": "Cr", "mean": 3.65, "tensor": [[3.42, -0.55, 0], [-0.55, 3.42, 0], [0, 0, 4.11]]}, {"site": "Hf", "mean": 5.9, "tensor": [[5.57, -0.79, 0], [-0.79, 5.57, 0], [0, 0, 6.58]]}, {"site": "Nb", "mean": 7.29, "tensor": [[6.89, -0.82, 0], [-0.82, 6.89, 0], [0, 0, 8.07]]}, {"site": "O1", "mean": -2.83, "tensor": [[-2.61, -1.4, -0.41], [-1.4, -2.61, -0.41], [-0.35, -0.35, -3.28]]}, {"site": "O2", "mean": -2.77, "tensor": [[-2.41, -1.21, 0.45], [-1.21, -2.41, 0.45], [0.28, 0.28, -3.48]]}, {"site": "O3", "mean": -2.82, "tensor": [[-2.92, -1.72, 0.21], [-1.72, -2.92, 0.21], [0.13, 0.13, -2.62]]}], "infrared_active_frequencies_cm-1": [53, 150, 178, 236, 249, 266, 298, 313, 322, 330, 379, 404, 438, 472, 488, 520, 524, 526, 545, 632, 687, 788], "permittivity_that_each_adds": [0.03, 0.2, 2.73, 3.99, 4.52, 0.01, 1.69, 3.98, 1.38, 0.19, 1.21, 0.09, 0.04, 1.24, 0.35, 0.02, 0.81, 0.0, 0.4, 0.0, 0.02, 0.0], "other_optical_frequencies_cm-1": [132, 135, 207, 240, 261, 321, 339, 380, 415, 429, 578, 605, 657, 726, 818], "highest_polar_longitudinal_frequency_cm-1": 794}, "structure": {"cell": {"a": 4.714, "c": 9.263}, "sites": [["Cr", "2a", 0, 0, 0], ["Hf", "2a", 0, 0, 0.3306], ["Nb", "2a", 0, 0, 0.6657], ["O", "4c", 0.1889, 0.1889, 0.8331], ["O", "4c", 0.1985, 0.1985, 0.5079], ["O", "4c", 0.1997, 0.1997, 0.1618]], "relaxed_in": "r²SCAN+U (U = 1 eV on Cr)", "starting_structure": "a calculated one from the Alexandria database"}, "ground_state": {"method": "r²SCAN+U", "program": "dft", "energy_above_hull_meV_per_atom": 31, "magnetic_order": "antiferromagnetic"}, "notes_on_the_results": {"notes": ["Of the 22.9 that the ions add to the mean permittivity, 4.52 comes from the vibration at 249 cm⁻¹ (kinetic energy 58% Nb and 34% O), 3.99 from that at 236 cm⁻¹ (53% Hf and 35% O) and 3.98 from that at 313 cm⁻¹ (67% Nb and 29% O). The lowest vibration that adds 0.1 or more is at 150 cm⁻¹ (35% Nb, 34% Cr, 18% Hf and 12% O), and adds 0.20. The polar vibrations' mean frequency, weighted by what each adds and taken over inverse squares, is 261 cm⁻¹.", "The lowest optical vibration's kinetic energy is 68% Hf and 29% Nb, and the highest one's 99% O.", "For comparison, the crystal was relaxed again and calculated wholly in PBEsol, with a U of 2.8 eV on Cr. Its volume there is 0.7% smaller. Its gap on the k-mesh is then 2.04 eV. That gives a mean electronic permittivity of 6.06 and a static one of 28.8, with the lowest vibration at 51 cm⁻¹. That relaxation, and any run in PBEsol with phonons or Berry phases, count in this record's times, but not in its values."]}, "run_times": {"this_property": ["r²SCAN+U finite-difference Γ-point phonons with their ground state (36 atoms, 32 k-points, spin-polarised): 13 min on 16 vCPUs (AMD EPYC).", "r²SCAN+U single point with Berry-phase polarisation, 55 runs (36 atoms, 72 k-points, spin-polarised): 29 s to 3.6 min each on 16 vCPUs, summing to 94 min.", "HSE06 single point (36 atoms, 12 k-points, spin-polarised): 51 s on 16 vCPUs (AMD EPYC).", "HSE06 DFPT permittivity and Born charges with their ground state (36 atoms, 12 k-points, further k-points of its own for the field's response, spin-polarised): 20 min on 32 vCPUs (Intel Xeon).", "PBEsol+U single point (36 atoms, 24 k-points, spin-polarised): 37 s on 4 vCPUs (AMD EPYC).", "PBEsol+U single point (36 atoms, 90 k-points, spin-polarised): 37 s on 16 vCPUs (AMD EPYC).", "PBEsol+U relaxation (36 atoms, 24 k-points, spin-polarised, 6 steps): 27 s on 16 vCPUs (AMD EPYC).", "PBEsol+U single point with band energies, 3 runs (36 atoms, 90 k-points, spin-polarised): from 50 s (bands at 20 k-points) to 81 s (bands at 71 k-points) on 16 vCPUs (AMD EPYC), summing to 3.1 min.", "PBEsol+U DFPT Γ-point phonons, permittivity and Born charges with their ground state (36 atoms, 32 k-points, further k-points of its own for the field's response, spin-polarised): 13 min on 16 vCPUs (Intel Xeon).", "Together these used 44 vCPU-hours."]}}